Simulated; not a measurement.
{"material": "amorphous SiO₂/largely crystalline HfO₂ with an oxide layer of 75% Al and 25% La", "family": "dipole layers between amorphous silica and largely crystalline hafnia", "design": {"dopant": "Al", "codopant": "La", "share": 25}, "added_cations_1e14_per_cm2": {"Al": 5.44, "La": 1.81}, "method": "Learned potentials made this structure. NEP89 quenched the two films, and PET-MAD relaxed them, and then, with every mass set to 25 u, melted the middle of the stack at 5000 K, held it at 3200 K for 4.5 ps, cooled it to 1400 K in 9 ps and then to 100 K, and relaxed it. r²SCAN at 500 eV (PAW, Γ point, dipole correction) then relaxed it for up to 12 steps, towards 0.12 eV/Å. Atoms tagged 0 stayed where the potentials put them, and those tagged 2 moved as one body. The undoped stacks' and crystalline oxides' values were calculated beforehand in the DFT code, with the same PAW files. A threshold shift is the vacuum step of a blank, which is the same stack with a layer of HfO₂, less this stack's.", "check_against_measurements": "This method missed its check: for six elements, differences between mean shifts were 0.32 V off, where 0.25 was allowed and predicting no change gives 0.44. That supports a large change's direction, and not its size. The other quantities are unchecked. Measured with Al alone, in other stacks: +40 mV for each 10¹⁴/cm² (Suarez-Segovia et al., IEEE Electron Device Letters), and +0.12 V for 0.56 nm of its oxide (Zheng et al., IEEE Transactions on Electron Devices, 2022).", "limits": "There is no silicon channel, gate metal or fixed charge, and the layer was put at the interface by hand. The potentials have no explicit long-range electrostatics. PET-MAD's energies favour large dipoles more than r²SCAN's do, so it probably exaggerates differences between layers. The slab's free faces can set its gap. The melt's height is fixed by an assumed volume for each oxide, which the added thickness mostly repeats.", "note": "This is one small glass. Its step scatters from glass to glass by 0.6 to 1.2 V, depending on the layer, so only the mean of many is a prediction. A state's shares are as the DFT code divides it among the atoms, and another division would give other shares.", "zero_of_the_shifts": "The blank only adds HfO₂ to HfO₂, which should shift nothing, yet its vacuum step lies 0.26 ± 0.05 V from that of the stack with no layer, for an unknown cause. So the zero of these shifts is unsure by about that much, and those from the blank were mostly more negative than the measured ones. This layer's mean shift is negative from the blank and positive from the stack with no layer, so the calculation doesn't show which way it moves a threshold.", "threshold_shift_of_all_cells_V": {"mean": -0.22, "standard_error": 0.081, "cells": 126, "mean_from_the_stack_with_no_layer": 0.052}, "r2SCAN": {"vacuum_step_hafnia_less_silica_eV": -1.392, "slab_gap_eV": 4.03, "highest_filled_state_shares": {"Si": 0.0, "O": 0.96, "Hf": 0.04, "Al": 0.0, "La": 0.0}, "lowest_empty_state_shares": {"Si": 0.0, "O": 0.41, "Hf": 0.59, "Al": 0.0, "La": 0.0}, "threshold_shift_V": -0.026, "largest_force_left_eV_per_angstrom": 1.021, "dopants": {"Al": {"effective_coordination_number": 4.05, "oxygen_bond_angstrom": 1.788, "share_of_its_oxygens_on_Si": 0.37, "share_of_its_oxygens_on_Hf": 0.53}, "La": {"effective_coordination_number": 4.34, "oxygen_bond_angstrom": 2.359, "share_of_its_oxygens_on_Si": 0.3, "share_of_its_oxygens_on_Hf": 0.7}}, "Si_O_Si_bridges": 42, "oxygens_on_one_Si": 12, "O_O_bonds": 0}, "structure_from_the_learned_potentials": {"cell_angstrom": [10.5, 10.5, 29.0], "elements": "Si O O Si Si Si Si O O Si Si O Si O O O O O O Si O O Si O O O O Si O Si O Si O O O O O O Si O O O Si O Si O Si Si O Si O Si Si O O Si O O O O O O O Si O Si O O O O O O O O O Hf Hf Hf O O O Hf O Hf O Hf O Hf Hf Hf O O O Hf O O Hf Hf O O Hf Hf O O O Hf O O Hf O O Hf O O O O O Hf Hf O O Hf O O Hf O O Hf Hf O O O O O O O O O O O Hf O O O O O O O Al O O O O La O Al La Al O Al O Al O Al", "tags": "00011000001101010111011001100101111101110100111110001101111001001010101012121222221222212211211211212121112211121121212211221222211121121121112211111111111111111111", "positions_angstrom": [[0.76, 0.581, 6.013], [4.452, 4.374, 8.179], [8.65, 3.185, 6.902], [4.073, 0.081, 13.098], [9.875, 5.43, 10.31], [4.683, 7.5, 6.712], [5.706, 1.906, 6.105], [0.191, 9.733, 6.72], [2.17, 0.05, 5.36], [8.631, 1.666, 6.313], [6.121, 7.078, 10.591], [4.556, 7.494, 10.495], [9.533, 9.768, 7.862], [2.47, 5.372, 13.0], [4.379, 6.017, 6.099], [3.606, 3.64, 10.743], [1.183, 1.844, 6.938], [1.613, 1.804, 11.068], [8.606, 5.456, 11.324], [8.004, 1.892, 11.647], [5.341, 3.475, 5.841], [5.652, 10.065, 9.43], [7.285, 4.698, 11.858], [3.704, 10.429, 7.615], [3.813, 7.754, 8.068], [5.375, 10.053, 12.223], [10.184, 6.949, 9.793], [9.352, 4.511, 7.506], [2.787, 3.875, 6.202], [0.994, 4.811, 12.767], [4.206, 8.718, 5.722], [1.999, 0.256, 17.052], [10.27, 9.601, 9.321], [4.83, 0.304, 14.557], [7.979, 9.046, 19.626], [7.502, 0.511, 10.968], [7.197, 1.58, 5.562], [6.902, 8.413, 11.134], [3.247, 4.311, 9.307], [7.221, 4.47, 13.445], [8.646, 0.603, 7.555], [6.083, 5.766, 11.551], [1.56, 3.396, 7.149], [2.054, 3.38, 8.695], [3.266, 7.347, 9.512], [10.393, 5.552, 13.745], [0.426, 8.374, 10.207], [3.193, 2.091, 11.049], [2.021, 8.291, 9.843], [7.62, 7.162, 7.861], [9.89, 1.242, 5.32], [4.726, 0.668, 8.645], [6.315, 9.914, 10.897], [3.773, 1.556, 12.465], [8.622, 8.436, 7.858], [0.485, 1.894, 12.239], [6.958, 6.694, 9.264], [3.876, 1.312, 9.82], [9.529, 6.17, 16.093], [9.582, 4.357, 9.102], [0.354, 4.46, 6.87], [0.418, 0.582, 13.138], [4.675, 0.869, 5.386], [4.265, 4.461, 6.554], [9.576, 2.138, 11.441], [3.661, 10.243, 5.99], [2.754, 5.82, 9.532], [8.454, 5.859, 7.277], [0.619, 4.934, 11.196], [5.608, 1.663, 7.722], [7.191, 3.22, 11.141], [6.298, 7.531, 6.974], [1.412, 6.303, 18.372], [6.626, 1.715, 23.678], [7.004, 2.088, 15.687], [5.187, 1.714, 22.152], [6.647, 0.164, 19.471], [10.443, 5.209, 22.148], [6.3, 10.462, 21.865], [9.07, 5.208, 23.616], [3.774, 6.969, 21.673], [10.438, 1.713, 22.149], [4.525, 3.408, 14.734], [5.185, 8.715, 22.158], [3.772, 10.467, 21.67], [7.773, 10.462, 23.25], [9.032, 3.453, 21.665], [10.244, 7.108, 18.813], [7.776, 6.961, 23.25], [7.776, 3.458, 23.248], [9.968, 8.714, 17.496], [10.117, 5.025, 19.939], [3.814, 8.719, 23.63], [7.801, 3.6, 20.029], [5.083, 2.789, 17.702], [9.026, 6.963, 21.666], [3.818, 1.522, 18.703], [8.833, 2.106, 16.826], [1.374, 8.714, 23.677], [7.798, 3.467, 18.06], [2.523, 6.963, 23.255], [5.68, 4.734, 17.836], [6.309, 3.462, 21.857], [0.112, 8.656, 20.02], [0.073, 8.526, 14.439], [0.658, 3.425, 19.168], [1.059, 3.461, 21.857], [6.631, 5.209, 23.678], [4.89, 1.931, 15.824], [3.88, 5.109, 17.359], [9.218, 3.403, 15.217], [2.525, 3.461, 23.251], [9.133, 0.29, 15.674], [6.339, 5.107, 19.882], [1.052, 6.963, 21.864], [5.434, 0.166, 17.795], [1.05, 10.464, 21.864], [7.534, 6.956, 16.468], [2.521, 10.464, 23.254], [9.066, 8.713, 23.621], [8.262, 0.633, 18.169], [6.932, 7.306, 19.776], [3.816, 1.714, 23.626], [3.781, 3.46, 21.669], [4.736, 8.668, 17.622], [6.301, 6.964, 21.867], [1.379, 5.211, 23.677], [10.437, 8.714, 22.15], [5.192, 5.211, 22.154], [5.815, 6.945, 18.123], [5.109, 1.442, 20.109], [2.967, 10.059, 18.195], [9.022, 10.464, 21.663], [10.279, 1.81, 19.956], [5.442, 8.78, 19.822], [6.626, 8.712, 23.68], [2.487, 2.853, 19.198], [3.449, 7.583, 16.578], [1.373, 1.717, 23.679], [10.481, 3.466, 17.301], [9.796, 10.334, 19.199], [7.712, 1.697, 13.238], [3.819, 5.212, 23.622], [9.066, 1.708, 23.623], [8.291, 6.609, 18.424], [0.84, 3.22, 13.14], [6.318, 8.64, 16.293], [8.066, 7.673, 14.603], [10.373, 9.541, 15.944], [1.569, 9.94, 15.777], [7.516, 1.76, 20.308], [0.347, 8.615, 11.78], [0.579, 0.682, 17.78], [3.979, 5.498, 14.521], [2.997, 1.507, 16.657], [7.728, 3.089, 14.344], [7.283, 9.992, 14.504], [1.049, 9.453, 13.151], [2.832, 9.579, 13.115], [9.706, 6.995, 14.467], [6.47, 5.365, 16.114], [2.505, 6.142, 17.07], [1.691, 5.255, 15.774], [10.484, 4.644, 15.778]]}, "structure_after_r2SCAN": {"cell_angstrom": [10.5, 10.5, 29.0], "elements": "Si O O Si Si Si Si O O Si Si O Si O O O O O O Si O O Si O O O O Si O Si O Si O O O O O O Si O O O Si O Si O Si Si O Si O Si Si O O Si O O O O O O O Si O Si O O O O O O O O O Hf Hf Hf O O O Hf O Hf O Hf O Hf Hf Hf O O O Hf O O Hf Hf O O Hf Hf O O O Hf O O Hf O O Hf O O O O O Hf Hf O O Hf O O Hf O O Hf Hf O O O O O O O O O O O Hf O O O O O O O Al O O O O La O Al La Al O Al O Al O Al", "tags": "00011000001101010111011001100101111101110100111110001101111001001010101012121222221222212211211211212121112211121121212211221222211121121121112211111111111111111111", "positions_angstrom": [[0.76, 0.581, 6.013], [4.452, 4.374, 8.179], [8.65, 3.185, 6.902], [4.143, 0.219, 13.149], [9.891, 5.448, 10.299], [4.683, 7.5, 6.712], [5.706, 1.906, 6.105], [0.191, 9.733, 6.72], [2.17, 0.05, 5.36], [8.631, 1.666, 6.313], [6.137, 7.132, 10.6], [4.565, 7.517, 10.49], [9.533, 9.768, 7.862], [2.532, 5.4, 12.96], [4.379, 6.017, 6.099], [3.639, 3.676, 10.723], [1.183, 1.844, 6.938], [1.649, 1.864, 11.091], [8.637, 5.509, 11.322], [8.023, 1.987, 11.679], [5.341, 3.475, 5.841], [5.668, 10.112, 9.469], [7.321, 4.777, 11.9], [3.704, 10.429, 7.615], [3.813, 7.754, 8.068], [5.436, 10.135, 12.29], [10.206, 6.965, 9.776], [9.352, 4.511, 7.506], [2.787, 3.875, 6.202], [1.036, 4.88, 12.759], [4.206, 8.718, 5.722], [1.896, 0.751, 17.252], [10.274, 9.616, 9.314], [4.847, 0.458, 14.621], [7.953, 9.487, 19.84], [7.522, 0.592, 11.016], [7.197, 1.58, 5.562], [6.91, 8.472, 11.132], [3.244, 4.326, 9.296], [7.301, 4.572, 13.488], [8.646, 0.603, 7.555], [6.124, 5.848, 11.596], [1.56, 3.396, 7.149], [2.054, 3.38, 8.695], [3.273, 7.356, 9.512], [10.488, 5.682, 13.759], [0.44, 8.391, 10.19], [3.229, 2.134, 11.041], [2.035, 8.312, 9.839], [7.62, 7.162, 7.861], [9.89, 1.242, 5.32], [4.726, 0.668, 8.645], [6.342, 9.984, 10.938], [3.856, 1.664, 12.456], [8.622, 8.436, 7.858], [0.508, 1.974, 12.246], [6.965, 6.719, 9.275], [3.862, 1.326, 9.808], [9.549, 6.303, 16.039], [9.582, 4.357, 9.102], [0.354, 4.46, 6.87], [0.442, 0.648, 13.126], [4.675, 0.869, 5.386], [4.265, 4.461, 6.554], [9.599, 2.219, 11.443], [3.661, 10.243, 5.99], [2.748, 5.835, 9.519], [8.454, 5.859, 7.277], [0.636, 4.968, 11.192], [5.608, 1.663, 7.722], [7.197, 3.305, 11.176], [6.298, 7.531, 6.974], [1.38, 6.18, 18.499], [6.718, 2.136, 23.748], [7.084, 2.175, 15.756], [5.28, 2.135, 22.222], [6.608, 0.557, 19.481], [10.535, 5.63, 22.218], [6.392, 10.884, 21.935], [9.163, 5.629, 23.686], [3.866, 7.39, 21.743], [10.53, 2.134, 22.219], [4.717, 3.458, 14.794], [5.277, 9.136, 22.228], [3.864, 10.888, 21.74], [7.865, 10.883, 23.32], [9.124, 3.875, 21.735], [10.402, 7.554, 18.823], [7.868, 7.383, 23.32], [7.868, 3.88, 23.318], [10.252, 8.682, 17.262], [9.995, 5.382, 20.021], [3.906, 9.14, 23.7], [8.014, 3.931, 20.019], [5.166, 3.138, 17.751], [9.118, 7.385, 21.735], [3.767, 2.022, 18.847], [9.081, 2.243, 16.864], [1.466, 9.135, 23.747], [8.032, 3.692, 18.088], [2.615, 7.385, 23.324], [5.787, 5.048, 17.856], [6.401, 3.883, 21.927], [0.096, 9.177, 20.012], [0.344, 8.648, 14.439], [0.774, 4.073, 19.103], [1.151, 3.882, 21.927], [6.724, 5.631, 23.748], [4.988, 2.031, 15.981], [4.042, 5.505, 17.159], [9.309, 3.512, 15.233], [2.617, 3.883, 23.321], [9.261, 0.418, 15.662], [6.54, 5.42, 19.868], [1.144, 7.385, 21.934], [5.319, 0.487, 17.832], [1.142, 10.886, 21.934], [7.712, 7.242, 16.501], [2.613, 10.886, 23.324], [9.158, 9.135, 23.69], [8.238, 0.856, 18.171], [7.06, 7.685, 19.851], [3.908, 2.135, 23.696], [3.873, 3.881, 21.739], [4.859, 8.93, 17.718], [6.393, 7.386, 21.936], [1.471, 5.632, 23.747], [10.529, 9.136, 22.22], [5.284, 5.632, 22.223], [5.958, 7.25, 18.197], [5.225, 1.917, 20.153], [2.69, 10.767, 18.595], [9.114, 10.886, 21.733], [10.408, 2.356, 20.038], [5.483, 9.122, 19.852], [6.718, 9.134, 23.75], [2.598, 3.505, 19.259], [3.278, 8.014, 17.104], [1.466, 2.138, 23.749], [10.647, 3.778, 17.269], [9.638, 10.949, 19.519], [7.763, 1.83, 13.278], [3.912, 5.634, 23.692], [9.158, 2.13, 23.693], [8.462, 7.128, 18.489], [0.856, 3.295, 13.156], [6.36, 8.862, 16.313], [8.248, 7.961, 14.634], [10.562, 9.718, 15.868], [1.665, 10.348, 15.982], [7.773, 2.005, 20.311], [0.374, 8.656, 11.762], [0.359, 1.133, 17.792], [3.988, 5.486, 14.573], [3.001, 1.92, 16.802], [7.777, 3.199, 14.423], [7.367, 10.214, 14.546], [1.13, 9.548, 13.063], [2.893, 9.725, 13.116], [9.852, 7.179, 14.475], [6.671, 5.62, 16.194], [2.531, 6.406, 17.167], [1.756, 5.568, 15.802], [10.55, 4.844, 15.74]]}, "run_times": ["melt and quench of 2 cells with the learned potential PET-MAD, 64 runs (164 atoms): 3,128 to 5,920 s each on 4 vCPUs (AMD EPYC).", "r²SCAN relaxation, 128 runs (164 atoms): 128 to 1,549 s each on 16 vCPUs (AMD EPYC, Intel Xeon).", "HSE06 single point, 4 runs (164 atoms): 584 to 747 s each on 16 vCPUs (Intel Xeon)."]}